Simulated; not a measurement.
{"formula": "Na3Mg2TaO6", "space_group": "C2/m", "property": "refractive index and optical absorption", "method": {"name": "r²SCAN by independent particles, moved to HSE06's gap, without excitons, local fields, phonons or spin–orbit coupling", "program": "dft", "known_error": "In our tests on 54 crystals with direct gaps over 1.2 eV, it missed the refractive index measured below the gap by 3% on average, while Abbe numbers were about a quarter too high, and absorption near the edge was often only half the measured."}, "notes": ["The onsets share the error of HSE06's gap. In our tests on 35 oxides of early transition metals to which it gave over 4 eV, HSE06's gap was always wider than the measured one, mostly an edge of absorption, by 1.0 eV on average.", "The remaining notes are on the crystal's structure and ground state.", "In a wide-gap oxide of Ti, V, Nb, Ta, Mo or W, the gap in r²SCAN is typically 0 to 15% below the measured edge of absorption, by our tests."], "caution": "Some of these results are doubtful; see the notes after them.", "values": {"refractive_index_at_long_wavelengths": 1.79, "electronic_permittivity": 3.19, "refractive_index_at_589_nm": 1.81, "refractive_index_at_589_nm_by_polarisation": {"perpendicular to the ab plane": 1.78, "along b": 1.83, "along a": 1.83}, "birefringence_at_long_wavelengths": 0.053, "birefringence_at_589_nm": 0.057, "abbe_number": 41, "onset_of_direct_absorption_at_1_per_μm_eV": 6.19, "onset_above_band_gap_eV": 0.1, "onset_of_direct_absorption_at_10_per_μm_eV": 6.45, "direct_absorption_at_589_nm_per_μm": 0, "efficiency_of_an_ideal_solar_cell_0.5_μm_thick_by_direct_absorption_percent": 0.0}, "structure": {"cell": {"a": 5.314, "b": 9.2, "c": 5.648, "beta": 108.27}, "sites": [["Na", "2a", 0, 0, 0], ["Na", "4g", 0, 0.3275, 0], ["Mg", "4h", 0, 0.1663, 0.5], ["Ta", "2d", 0, 0.5, 0.5], ["O", "4i", 0.2513, 0, 0.7032], ["O", "8j", 0.2263, 0.3415, 0.7037]], "relaxed_in": "r²SCAN", "starting_structure": "a calculated one from the Alexandria database"}, "ground_state": {"method": "r²SCAN", "program": "dft", "energy_above_hull_meV_per_atom": 7, "magnetic_order": "none"}, "notes_on_the_results": {"notes": ["Every transition is moved up by 1.12 eV, which makes the least direct gap 6.19 eV, as in HSE06. The band gap in HSE06 is 6.09 eV, and without phonons nothing is absorbed between the two.", "The transition across r²SCAN's least direct gap, at Γ, is allowed: its Kane energy 2|p|²/m is 1.37 eV, as a mean over polarisations. That is summed over the 2 transitions within about 0.03 eV of the lowest.", "Some polarisation reaches 1 per μm at 6.19 eV, and at 6.36 eV all of them do, a spread of 0.17 eV. The first polarisation lies along a and the last nearly perpendicular to the ab plane, 85° apart.", "Up to 13 eV, the mean ε₂, smoothed by 0.1 eV, has peaks of 5.1 at 6.9 eV, 6.4 at 7.5 eV and 2.9 at 11.6 eV.", "Spin–orbit coupling, which is left out, narrows the least direct gap by 0.07 eV, and may move the onsets by as much."]}, "run_times": {"this_property": ["HSE06 single point with band energies (12 atoms, 36 k-points, bands at 4 k-points): 11 s on 16 vCPUs (AMD EPYC).", "r²SCAN single point with independent-particle optics (12 atoms, 135 k-points, 85 bands, k·p interpolation between the k-points): 2.1 min on 4 vCPUs (Intel Xeon).", "r²SCAN single point with independent-particle optics (12 atoms, 135 k-points, 1 k-point for the optics, 26 empty bands): 29 s on 4 vCPUs (Intel Xeon).", "Together these used 13 vCPU-minutes."]}}